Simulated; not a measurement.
{"material": "amorphous SiO₂/largely crystalline HfO₂ with an oxide layer of 50% Ca and 50% Sc", "family": "dipole layers between amorphous silica and largely crystalline hafnia", "design": {"dopant": "Sc", "codopant": "Ca", "share": 50}, "added_cations_1e14_per_cm2": {"Ca": 3.63, "Sc": 3.63}, "method": "Learned potentials made this structure. NEP89 quenched the two films, and PET-MAD relaxed them, and then, with every mass set to 25 u, melted the middle of the stack at 5000 K, held it at 3200 K for 4.5 ps, cooled it to 1400 K in 9 ps and then to 100 K, and relaxed it. r²SCAN at 500 eV (PAW, Γ point, dipole correction) then relaxed it for up to 12 steps, towards 0.12 eV/Å. Atoms tagged 0 stayed where the potentials put them, and those tagged 2 moved as one body. The undoped stacks' and crystalline oxides' values were calculated beforehand in the DFT code, with the same PAW files. A threshold shift is the vacuum step of a blank, which is the same stack with a layer of HfO₂, less this stack's.", "check_against_measurements": "This method missed its check: for six elements, differences between mean shifts were 0.32 V off, where 0.25 was allowed and predicting no change gives 0.44. That supports a large change's direction, and not its size. The other quantities are unchecked. No measured shift was compared for Ca. Measured with Sc alone, in other stacks: −0.05 V for a whole film of its oxide, with fixed charge taken out (Adachi et al., ECS Transactions 11(4), 157, 2007).", "limits": "There is no silicon channel, gate metal or fixed charge, and the layer was put at the interface by hand. The potentials have no explicit long-range electrostatics. PET-MAD's energies favour large dipoles more than r²SCAN's do, so it probably exaggerates differences between layers. The slab's free faces can set its gap. The melt's height is fixed by an assumed volume for each oxide, which the added thickness mostly repeats.", "note": "This is one small glass. Its step scatters from glass to glass by 0.6 to 1.2 V, depending on the layer, so only the mean of many is a prediction. A state's shares are as the DFT code divides it among the atoms, and another division would give other shares.", "zero_of_the_shifts": "The blank only adds HfO₂ to HfO₂, which should shift nothing, yet its vacuum step lies 0.26 ± 0.05 V from that of the stack with no layer, for an unknown cause. So the zero of these shifts is unsure by about that much, and those from the blank were mostly more negative than the measured ones.", "threshold_shift_of_all_cells_V": {"mean": -0.496, "standard_error": 0.076, "cells": 128, "mean_from_the_stack_with_no_layer": -0.231}, "r2SCAN": {"vacuum_step_hafnia_less_silica_eV": 0.009, "slab_gap_eV": 3.241, "highest_filled_state_shares": {"O": 0.95, "Si": 0.0, "Hf": 0.03, "Sc": 0.0, "Ca": 0.01}, "lowest_empty_state_shares": {"O": 0.27, "Si": 0.03, "Hf": 0.0, "Sc": 0.69, "Ca": 0.01}, "threshold_shift_V": -1.154, "largest_force_left_eV_per_angstrom": 1.664, "dopants": {"Ca": {"effective_coordination_number": 5.17, "oxygen_bond_angstrom": 2.357, "share_of_its_oxygens_on_Si": 0.48, "share_of_its_oxygens_on_Hf": 0.76}, "Sc": {"effective_coordination_number": 4.74, "oxygen_bond_angstrom": 2.059, "share_of_its_oxygens_on_Si": 0.61, "share_of_its_oxygens_on_Hf": 0.61}}, "Si_O_Si_bridges": 37, "oxygens_on_one_Si": 22, "O_O_bonds": 0}, "structure_from_the_learned_potentials": {"cell_angstrom": [10.5, 10.5, 29.0], "elements": "O O O O O O O O O Si O O Si Si O Si Si Si O O O O O O O Si O O O O O Si O O O O O O O O O O Si Si Si O Si O O O Si O O O Si Si O O Si Si Si O Si O Si Si O O Si O Si Si O Hf O O Hf Hf Hf O O Hf Hf O O O O Hf O O O O Hf Hf Hf Hf Hf O O O O Hf Hf O O O Hf O Hf O O O Hf Hf O O Hf O O Hf O Hf O O O Hf Hf O O O O O O Hf O O O O O O O O O O Sc Sc Ca O Ca O O O Ca O O Sc Ca O O Sc O O", "tags": "011011101101010001010010001001110010000111001101111111010001000001001111211122121221111211221111112221122222122211212222221212211111221222121111111111111111111111", "positions_angstrom": [[2.528, 2.356, 7.957], [3.283, 6.277, 10.742], [9.436, 9.83, 11.075], [9.384, 2.866, 5.685], [1.722, 6.218, 12.988], [0.832, 7.216, 10.856], [7.425, 2.911, 19.542], [5.701, 1.542, 8.343], [4.627, 0.532, 10.514], [2.295, 7.44, 10.164], [9.777, 0.232, 5.954], [7.868, 7.971, 9.888], [1.121, 2.605, 8.731], [2.676, 9.836, 13.933], [4.651, 5.591, 5.415], [5.046, 5.304, 8.569], [5.757, 1.38, 6.73], [8.6, 9.49, 9.775], [10.267, 6.33, 7.77], [9.591, 9.822, 14.9], [6.161, 8.542, 8.072], [0.676, 4.146, 8.575], [4.25, 7.448, 15.839], [8.3, 8.687, 6.403], [2.06, 7.514, 8.555], [2.782, 2.344, 6.339], [6.944, 7.768, 16.464], [6.246, 7.569, 5.629], [6.214, 5.723, 7.537], [9.791, 5.521, 12.416], [0.3, 6.34, 15.915], [0.337, 6.788, 12.379], [2.756, 3.814, 5.651], [6.211, 10.37, 6.256], [6.684, 1.978, 11.054], [10.495, 1.789, 7.89], [9.468, 9.701, 8.409], [2.093, 6.323, 6.246], [4.251, 1.66, 6.117], [2.933, 8.908, 10.464], [1.297, 2.37, 10.315], [5.562, 8.696, 10.845], [6.706, 8.83, 6.575], [8.045, 3.649, 6.271], [5.633, 6.812, 16.33], [7.426, 3.605, 12.955], [3.29, 5.213, 6.234], [1.456, 0.135, 13.062], [8.48, 1.072, 13.087], [5.279, 6.677, 9.46], [4.64, 5.382, 11.206], [4.959, 4.342, 9.903], [7.272, 10.456, 9.636], [5.722, 3.653, 18.11], [1.117, 7.121, 7.284], [7.914, 2.233, 12.136], [1.428, 1.684, 5.69], [7.371, 4.934, 5.443], [9.78, 4.975, 8.536], [2.534, 4.844, 13.37], [6.162, 5.963, 5.932], [6.855, 2.518, 6.294], [9.676, 9.382, 6.838], [8.59, 4.231, 7.711], [10.389, 1.69, 6.258], [6.261, 7.961, 9.569], [3.717, 4.89, 7.764], [0.492, 8.458, 6.593], [4.241, 9.549, 11.159], [9.28, 5.176, 10.024], [6.092, 1.029, 9.855], [7.078, 4.339, 18.794], [3.572, 9.128, 23.585], [7.038, 3.887, 14.965], [4.59, 0.964, 17.757], [3.856, 9.803, 12.697], [1.823, 2.727, 23.155], [1.824, 7.976, 23.152], [2.212, 6.858, 15.846], [7.075, 6.687, 23.521], [5.257, 6.142, 17.813], [3.572, 5.312, 22.054], [5.323, 7.975, 23.153], [3.689, 2.921, 19.726], [9.001, 0.282, 17.828], [3.913, 4.563, 12.452], [3.43, 8.175, 19.735], [0.077, 0.063, 22.054], [7.226, 7.94, 19.545], [2.31, 5.883, 17.694], [0.071, 3.878, 23.578], [5.322, 9.443, 21.765], [1.83, 2.007, 19.269], [5.333, 1.819, 19.425], [5.274, 7.202, 19.524], [0.163, 9.52, 18.323], [10.015, 10.02, 13.033], [9.113, 8.202, 17.752], [0.074, 6.688, 23.521], [3.574, 1.438, 23.527], [1.824, 4.192, 21.763], [7.259, 9.315, 17.889], [3.438, 9.705, 18.36], [8.825, 9.446, 21.761], [1.825, 1.465, 21.573], [8.826, 6.717, 21.567], [8.823, 2.725, 23.148], [0.074, 9.13, 23.579], [8.905, 1.496, 19.481], [7.07, 3.876, 23.574], [5.32, 1.464, 21.567], [7.074, 1.436, 23.518], [8.943, 6.803, 19.376], [1.848, 6.87, 19.401], [5.323, 6.714, 21.57], [6.995, 0.332, 19.693], [5.321, 2.726, 23.148], [8.822, 4.195, 21.76], [8.829, 1.467, 21.565], [0.073, 5.311, 22.053], [1.826, 6.714, 21.57], [7.073, 0.06, 22.052], [10.499, 0.22, 19.973], [3.573, 3.879, 23.581], [0.142, 8.077, 19.706], [7.072, 5.312, 22.053], [3.573, 0.061, 22.059], [0.13, 5.588, 19.794], [3.628, 0.361, 19.97], [1.833, 8.398, 17.678], [10.395, 2.72, 19.087], [3.378, 0.335, 14.958], [1.826, 9.44, 21.761], [8.824, 7.978, 23.149], [5.906, 2.371, 15.041], [3.573, 6.687, 23.525], [0.074, 1.437, 23.525], [5.321, 4.193, 21.759], [3.603, 5.645, 19.933], [7.074, 9.128, 23.578], [6.818, 5.461, 19.966], [6.124, 5.822, 11.726], [2.096, 8.492, 14.537], [1.726, 0.411, 18.028], [5.075, 0.835, 15.851], [3.704, 4.43, 18.278], [8.502, 1.079, 15.638], [2.819, 5.059, 14.917], [9.116, 7.654, 15.464], [6.187, 5.589, 15.383], [10.059, 7.981, 13.098], [5.279, 8.886, 18.23], [0.084, 4.393, 17.335], [1.597, 3.606, 12.784], [8.346, 5.131, 18.103], [0.244, 3.919, 11.277], [2.76, 1.807, 11.984], [6.747, 10.436, 16.302], [9.095, 2.95, 11.293], [7.962, 5.097, 11.581], [8.646, 3.34, 15.854], [2.113, 3.273, 17.792]]}, "structure_after_r2SCAN": {"cell_angstrom": [10.5, 10.5, 29.0], "elements": "O O O O O O O O O Si O O Si Si O Si Si Si O O O O O O O Si O O O O O Si O O O O O O O O O O Si Si Si O Si O O O Si O O O Si Si O O Si Si Si O Si O Si Si O O Si O Si Si O Hf O O Hf Hf Hf O O Hf Hf O O O O Hf O O O O Hf Hf Hf Hf Hf O O O O Hf Hf O O O Hf O Hf O O O Hf Hf O O Hf O O Hf O Hf O O O Hf Hf O O O O O O Hf O O O O O O O O O O Sc Sc Ca O Ca O O O Ca O O Sc Ca O O Sc O O", "tags": "011011101101010001010010001001110010000111001101111111010001000001001111211122121221111211221111112221122222122211212222221212211111221222121111111111111111111111", "positions_angstrom": [[2.528, 2.356, 7.957], [3.292, 6.394, 10.758], [9.52, 9.874, 11.022], [9.384, 2.866, 5.685], [1.716, 6.435, 13.143], [0.847, 7.227, 10.896], [6.889, 3.315, 18.65], [5.701, 1.542, 8.343], [4.634, 0.578, 10.451], [2.276, 7.507, 10.166], [9.777, 0.232, 5.954], [7.853, 8.012, 9.912], [1.121, 2.605, 8.731], [2.464, 10.097, 13.571], [4.651, 5.591, 5.415], [5.046, 5.304, 8.569], [5.757, 1.38, 6.73], [8.618, 9.511, 9.787], [10.267, 6.33, 7.77], [9.622, 9.99, 14.832], [6.161, 8.542, 8.072], [0.676, 4.146, 8.575], [3.812, 7.87, 14.858], [8.3, 8.687, 6.403], [2.06, 7.514, 8.555], [2.782, 2.344, 6.339], [6.433, 8.264, 15.752], [6.246, 7.569, 5.629], [6.214, 5.723, 7.537], [9.883, 5.49, 12.414], [-0.082, 6.62, 15.238], [0.278, 6.841, 12.401], [2.756, 3.814, 5.651], [6.211, 10.37, 6.256], [6.664, 2.047, 10.981], [10.495, 1.789, 7.89], [9.468, 9.701, 8.409], [2.093, 6.323, 6.246], [4.251, 1.66, 6.117], [2.874, 8.99, 10.46], [1.332, 2.443, 10.312], [5.501, 8.728, 10.828], [6.706, 8.83, 6.575], [8.045, 3.649, 6.271], [5.172, 7.262, 15.504], [7.313, 3.608, 12.936], [3.29, 5.213, 6.234], [1.48, 0.573, 12.648], [8.529, 1.105, 12.888], [5.271, 6.694, 9.449], [4.685, 5.54, 11.176], [4.927, 4.394, 9.93], [7.288, 10.472, 9.642], [5.499, 4.25, 16.831], [1.117, 7.121, 7.284], [7.876, 2.315, 12.072], [1.428, 1.684, 5.69], [7.371, 4.934, 5.443], [9.78, 4.975, 8.536], [2.577, 5.008, 13.378], [6.162, 5.963, 5.932], [6.855, 2.518, 6.294], [9.676, 9.382, 6.838], [8.59, 4.231, 7.711], [10.389, 1.69, 6.258], [6.255, 7.992, 9.586], [3.717, 4.89, 7.764], [0.492, 8.458, 6.593], [4.203, 9.634, 11.102], [9.289, 5.241, 10.012], [6.111, 1.048, 9.837], [6.69, 4.785, 17.902], [3.135, 9.524, 22.836], [6.234, 4.095, 14.849], [4.306, 1.378, 17.07], [3.855, 10.001, 12.647], [1.386, 3.123, 22.405], [1.386, 8.372, 22.403], [1.78, 7.238, 15.277], [6.637, 7.083, 22.772], [4.654, 6.668, 16.978], [3.135, 5.708, 21.305], [4.886, 8.371, 22.404], [3.406, 3.395, 18.846], [8.578, 0.678, 17.212], [3.96, 4.803, 12.476], [2.998, 8.639, 18.974], [-0.361, 0.459, 21.305], [6.767, 8.315, 18.834], [1.758, 6.248, 17.077], [-0.367, 4.274, 22.829], [4.884, 9.839, 21.016], [1.464, 2.409, 18.567], [4.94, 2.164, 18.74], [4.813, 7.585, 18.757], [-0.253, 9.944, 17.49], [10.172, 10.017, 12.962], [8.643, 8.591, 17.078], [-0.364, 7.084, 22.772], [3.137, 1.834, 22.778], [1.386, 4.588, 21.014], [6.852, 9.739, 17.209], [3.032, 10.146, 17.554], [8.388, 9.842, 21.012], [1.388, 1.861, 20.824], [8.389, 7.113, 20.818], [8.386, 3.121, 22.398], [-0.363, 9.526, 22.83], [8.499, 1.948, 18.773], [6.633, 4.272, 22.825], [4.882, 1.86, 20.818], [6.637, 1.832, 22.769], [8.546, 7.27, 18.683], [1.445, 7.317, 18.727], [4.886, 7.11, 20.82], [6.59, 0.726, 19.025], [4.884, 3.122, 22.399], [8.385, 4.591, 21.01], [8.391, 1.863, 20.816], [-0.365, 5.707, 21.303], [1.388, 7.11, 20.82], [6.636, 0.456, 21.303], [10.073, 0.619, 19.218], [3.136, 4.275, 22.831], [-0.242, 8.523, 18.917], [6.635, 5.708, 21.303], [3.136, 0.457, 21.309], [-0.299, 6.015, 19.097], [3.19, 0.808, 19.201], [1.465, 8.784, 16.844], [10.014, 3.142, 18.45], [2.958, 0.295, 14.965], [1.389, 9.836, 21.012], [8.387, 8.374, 22.4], [4.948, 2.748, 14.21], [3.136, 7.083, 22.775], [-0.364, 1.833, 22.775], [4.883, 4.589, 21.009], [3.192, 6.065, 19.165], [6.636, 9.524, 22.829], [6.255, 5.793, 19.129], [6.193, 5.931, 11.646], [1.452, 8.844, 13.781], [1.308, 0.836, 17.316], [4.829, 1.095, 15.209], [3.259, 4.857, 17.341], [8.459, 1.43, 15.112], [2.804, 5.207, 14.95], [8.567, 7.786, 14.941], [5.924, 6.067, 14.642], [9.76, 7.989, 12.872], [4.855, 9.328, 17.494], [-0.255, 4.858, 16.844], [1.643, 3.827, 12.732], [8.005, 5.65, 17.4], [0.258, 3.957, 11.221], [3.09, 2.198, 12.091], [6.577, 10.904, 15.584], [9.034, 3.086, 11.251], [7.997, 5.106, 11.64], [7.887, 3.516, 15.628], [1.672, 3.641, 17.063]]}, "run_times": ["melt and quench of 2 cells with the learned potential PET-MAD, 64 runs (162 atoms): 2,606 to 8,072 s each on 4 vCPUs (AMD EPYC, Intel Xeon).", "r²SCAN relaxation, 128 runs (162 atoms): 84 to 991 s each on 16 vCPUs (AMD EPYC, Intel Xeon).", "HSE06 single point, 4 runs (162 atoms): 425 to 813 s each on 16 vCPUs (AMD EPYC, Intel Xeon)."]}